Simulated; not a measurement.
{"formula": "LaTeF", "space_group": "P6_3/mmc", "property": "spin–orbit splittings at the band edges", "method": {"name": "r²SCAN with spin–orbit coupling", "program": "dft", "known_error": "In our tests on 11 semiconductors with no atom heavier than tellurium, r²SCAN's split-off energies were typically 5% under the measured ones (in Carrier and Wei, arXiv:cond-mat/0403409), while its gaps are usually too narrow, and its spin splittings have had only one test against measurement (Sakano et al., arXiv:1205.3005)."}, "notes": ["The bands, and so the gap, were made self-consistent with spin–orbit coupling, with no atom moved.", "The crystal has an inversion, which with time reversal keeps every level twofold, so no band's spins are split.", "The remaining notes are on the crystal's structure and ground state.", "The gap in r²SCAN is typically 20 to 30% too narrow, by our tests.", "With spin–orbit coupling a gap in r²SCAN is usually too narrow, so it needn't be nearer the real one than the gap without."], "structure": {"cell": {"a": 4.312, "c": 9.073}, "sites": [["La", "2c", "1/3", "2/3", 0.25], ["Te", "2a", 0, 0, 0], ["F", "2d", "1/3", "2/3", 0.75]], "relaxed_in": "r²SCAN", "starting_structure": "a calculated one, made by putting other elements into a structure from the Materials Project or the Crystallography Open Database and relaxing it with the learned potential PET-OMat"}, "values": {"r²SCAN_gap_without_the_coupling_eV": 1.27, "r²SCAN_gap_with_the_coupling_eV": 1.01, "valence_top_at": "Γ", "conduction_bottom_at": "Γ", "valence_spin_splitting_meV": 0, "valence_spin_splitting_coefficient_α_eV_Å": 0, "conduction_spin_splitting_meV": 0, "conduction_spin_splitting_coefficient_α_eV_Å": 0}, "ground_state": {"method": "r²SCAN", "program": "dft", "energy_above_hull_meV_per_atom": 9, "magnetic_order": "none"}, "notes_on_the_results": {"notes": ["Without the coupling, neither edge is a threefold level that lies clear of the other bands, so no split-off energy is given.", "The remaining notes are on the crystal's structure and ground state.", "The crystal lies 9 meV per atom above another structure of this formula, one from OQMD in space group P-6m2."]}, "run_times": {"this_property": ["r²SCAN+SOC single point with band energies (6 atoms, 81 k-points, with a search for the band edges over many further k-points): 9 s on 16 vCPUs (AMD EPYC)."]}}